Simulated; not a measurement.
{"material": "amorphous SiO₂/largely crystalline HfO₂ with an oxide layer of 50% Ra and 50% Th", "family": "dipole layers between amorphous silica and largely crystalline hafnia", "design": {"dopant": "Ra", "codopant": "Th", "share": 50}, "added_cations_1e14_per_cm2": {"Ra": 3.63, "Th": 3.63}, "method": "Learned potentials made this structure. NEP89 quenched the two films, and PET-MAD relaxed them, and then, with every mass set to 25 u, melted the middle of the stack at 5000 K, held it at 3200 K for 4.5 ps, cooled it to 1400 K in 9 ps and then to 100 K, and relaxed it. r²SCAN at 500 eV (PAW, Γ point, dipole correction) then relaxed it for up to 12 steps, towards 0.12 eV/Å. Atoms tagged 0 stayed where the potentials put them, and those tagged 2 moved as one body. The undoped stacks' and crystalline oxides' values were calculated beforehand in the DFT code, with the same PAW files. A threshold shift is the vacuum step of a blank, which is the same stack with a layer of HfO₂, less this stack's.", "check_against_measurements": "This method missed its check: for six elements, differences between mean shifts were 0.32 V off, where 0.25 was allowed and predicting no change gives 0.44. That supports a large change's direction, and not its size. The other quantities are unchecked. No measured shift was compared for Ra. No measured shift was compared for Th.", "limits": "There is no silicon channel, gate metal or fixed charge, and the layer was put at the interface by hand. The potentials have no explicit long-range electrostatics. PET-MAD's energies favour large dipoles more than r²SCAN's do, so it probably exaggerates differences between layers. The slab's free faces can set its gap. The melt's height is fixed by an assumed volume for each oxide, which the added thickness mostly repeats.", "note": "This is one small glass. Its step scatters from glass to glass by 0.6 to 1.2 V, depending on the layer, so only the mean of many is a prediction. A state's shares are as the DFT code divides it among the atoms, and another division would give other shares.", "zero_of_the_shifts": "The blank only adds HfO₂ to HfO₂, which should shift nothing, yet its vacuum step lies 0.26 ± 0.05 V from that of the stack with no layer, for an unknown cause. So the zero of these shifts is unsure by about that much, and those from the blank were mostly more negative than the measured ones.", "threshold_shift_of_all_cells_V": {"mean": -0.759, "standard_error": 0.076, "cells": 128, "mean_from_the_stack_with_no_layer": -0.494}, "r2SCAN": {"vacuum_step_hafnia_less_silica_eV": -1.036, "slab_gap_eV": 3.914, "highest_filled_state_shares": {"O": 0.95, "Si": 0.0, "Hf": 0.04, "Ra": 0.0, "Th": 0.01}, "lowest_empty_state_shares": {"O": 0.53, "Si": 0.02, "Hf": 0.21, "Ra": 0.18, "Th": 0.07}, "threshold_shift_V": -0.59, "largest_force_left_eV_per_angstrom": 0.243, "dopants": {"Ra": {"effective_coordination_number": 5.99, "oxygen_bond_angstrom": 2.778, "share_of_its_oxygens_on_Si": 0.18, "share_of_its_oxygens_on_Hf": 0.82}, "Th": {"effective_coordination_number": 5.29, "oxygen_bond_angstrom": 2.323, "share_of_its_oxygens_on_Si": 0.25, "share_of_its_oxygens_on_Hf": 0.75}}, "Si_O_Si_bridges": 44, "oxygens_on_one_Si": 8, "O_O_bonds": 0}, "structure_from_the_learned_potentials": {"cell_angstrom": [10.5, 10.5, 30.0], "elements": "O Si O O O O O O O O O O O Si Si Si O O Si Si O O O O Si Si O Si Si O Si O Si O O O O Si O Si Si O O O Si O O O O O Si O O O O O O O Si O Si O Si O O Si Si Si Si O O O O Hf O O O Hf O O O Hf O O Hf O O Hf Hf O O Hf O O O O Hf O O O O Hf Hf O Hf O Hf Hf O Hf O O O Hf O O Hf O O Hf O O O Hf Hf O Hf O O O O Hf Hf O O Hf O O O O O Hf O O O Ra O O O Th Ra Ra O O O O O O O Ra Th O Th Th", "tags": "10011000111011110011001000001110011011000111110101101001111000011100110012112122211122112221111112212122222121121222112122112111221221122111222111111111111111111111", "positions_angstrom": [[5.906, 5.126, 10.396], [8.002, 7.991, 6.054], [7.133, 3.147, 7.425], [7.786, 6.676, 9.564], [1.031, 4.888, 9.999], [8.863, 3.274, 5.518], [6.727, 7.056, 5.668], [1.797, 2.548, 8.504], [10.19, 5.441, 14.036], [4.536, 4.454, 12.499], [2.981, 6.192, 11.212], [3.029, 1.208, 6.59], [9.353, 7.631, 12.446], [7.756, 2.088, 13.286], [0.149, 4.046, 11.058], [3.669, 5.815, 12.698], [7.755, 9.486, 5.393], [6.931, 1.698, 5.169], [4.875, 3.944, 10.993], [1.655, 10.144, 10.675], [6.109, 5.636, 7.801], [7.339, 0.576, 7.529], [10.414, 2.554, 10.456], [2.779, 5.827, 8.406], [5.842, 5.8, 6.214], [6.678, 1.872, 8.296], [9.803, 2.257, 7.973], [6.895, 0.259, 5.97], [4.594, 9.26, 9.643], [2.39, 5.538, 13.755], [1.048, 4.536, 13.839], [10.271, 7.116, 8.185], [10.006, 3.238, 6.655], [0.912, 8.758, 11.139], [5.175, 2.366, 11.132], [5.298, 10.439, 5.972], [7.419, 3.56, 12.733], [6.255, 1.173, 10.947], [10.113, 4.796, 7.101], [2.876, 5.554, 6.806], [8.895, 7.682, 8.844], [7.212, 1.822, 9.799], [9.336, 4.887, 11.346], [8.408, 9.937, 15.826], [9.802, 8.735, 11.397], [0.392, 10.365, 14.237], [8.03, 8.326, 7.639], [3.577, 3.992, 10.04], [1.516, 6.285, 6.221], [9.425, 1.886, 13.227], [10.485, 0.693, 12.918], [4.183, 9.732, 8.138], [7.072, 0.949, 12.309], [0.881, 2.665, 6.006], [4.234, 6.1, 6.083], [9.142, 8.806, 9.953], [5.244, 7.715, 9.551], [3.184, 9.595, 10.495], [2.583, 5.264, 9.905], [3.01, 3.944, 6.613], [10.464, 6.344, 6.762], [6.355, 4.455, 5.398], [4.367, 0.51, 7.176], [0.194, 3.509, 18.825], [0.883, 0.335, 9.418], [6.203, 6.333, 9.286], [2.219, 2.569, 6.924], [7.271, 3.165, 5.813], [0.435, 1.893, 9.087], [5.652, 10.253, 10.4], [9.401, 7.14, 5.756], [5.075, 1.674, 8.078], [5.287, 2.591, 18.771], [9.172, 9.979, 24.404], [9.467, 9.642, 18.657], [1.0, 9.647, 20.646], [5.672, 8.516, 23.01], [9.482, 3.215, 20.471], [2.172, 0.739, 22.824], [2.173, 3.264, 23.012], [7.422, 0.773, 24.779], [2.211, 5.726, 20.725], [3.415, 4.468, 19.909], [7.093, 1.95, 14.736], [7.421, 7.397, 23.3], [3.92, 6.023, 24.771], [6.927, 7.263, 20.772], [8.947, 0.688, 17.327], [2.172, 9.981, 24.405], [3.923, 8.831, 24.831], [9.17, 0.733, 22.821], [8.296, 8.128, 19.437], [7.502, 2.422, 21.177], [0.298, 5.267, 16.929], [9.884, 7.252, 20.16], [0.35, 1.844, 21.231], [9.777, 0.124, 20.719], [3.922, 0.773, 24.775], [2.172, 8.514, 23.013], [7.949, 9.778, 20.772], [5.673, 5.99, 22.818], [5.19, 7.965, 20.031], [3.922, 2.148, 23.304], [9.172, 3.259, 23.015], [5.672, 4.732, 24.4], [7.419, 3.583, 24.83], [3.92, 7.4, 23.302], [3.381, 2.617, 19.119], [7.421, 8.831, 24.827], [0.555, 2.988, 16.89], [3.756, 1.939, 21.115], [0.423, 3.58, 24.83], [2.569, 3.358, 17.436], [5.673, 9.982, 24.404], [9.174, 8.51, 23.012], [0.419, 6.021, 24.78], [10.172, 5.631, 18.947], [0.422, 4.844, 20.858], [9.175, 5.983, 22.819], [2.722, 0.152, 20.888], [2.166, 5.988, 22.821], [3.923, 3.582, 24.83], [8.718, 6.858, 17.751], [9.266, 8.968, 14.406], [0.422, 7.394, 23.305], [1.688, 6.427, 18.936], [9.353, 6.202, 15.894], [6.972, 1.076, 17.658], [0.423, 8.83, 24.831], [7.421, 6.024, 24.771], [3.155, 7.562, 16.161], [2.172, 4.732, 24.403], [7.421, 2.146, 23.305], [4.625, 6.835, 18.544], [1.196, 3.484, 15.019], [0.422, 2.145, 23.304], [5.672, 3.265, 23.009], [3.708, 7.15, 21.185], [0.445, 1.006, 17.006], [8.994, 1.474, 19.401], [5.675, 0.739, 22.823], [9.172, 4.731, 24.404], [0.42, 0.771, 24.776], [5.157, 4.824, 16.585], [1.027, 3.802, 12.399], [6.089, 4.682, 20.526], [8.458, 4.672, 19.532], [8.012, 7.386, 14.634], [0.02, 7.894, 15.436], [6.446, 0.769, 19.843], [5.923, 7.891, 16.272], [1.45, 9.141, 17.792], [2.553, 0.8, 19.033], [4.466, 9.8, 20.42], [1.346, 0.668, 11.955], [4.513, 7.017, 13.289], [8.983, 2.71, 16.773], [6.45, 8.964, 18.695], [9.425, 10.083, 12.248], [2.34, 8.392, 13.876], [8.034, 5.616, 12.897], [7.875, 4.936, 15.346], [6.766, 3.222, 16.502], [3.18, 5.606, 17.17]]}, "structure_after_r2SCAN": {"cell_angstrom": [10.5, 10.5, 30.0], "elements": "O Si O O O O O O O O O O O Si Si Si O O Si Si O O O O Si Si O Si Si O Si O Si O O O O Si O Si Si O O O Si O O O O O Si O O O O O O O Si O Si O Si O O Si Si Si Si O O O O Hf O O O Hf O O O Hf O O Hf O O Hf Hf O O Hf O O O O Hf O O O O Hf Hf O Hf O Hf Hf O Hf O O O Hf O O Hf O O Hf O O O Hf Hf O Hf O O O O Hf Hf O O Hf O O O O O Hf O O O Ra O O O Th Ra Ra O O O O O O O Ra Th O Th Th", "tags": "10011000111011110011001000001110011011000111110101101001111000011100110012112122211122112221111112212122222121121222112122112111221221122111222111111111111111111111", "positions_angstrom": [[5.855, 5.138, 10.342], [8.002, 7.991, 6.054], [7.133, 3.147, 7.425], [7.791, 6.658, 9.523], [1.012, 4.972, 10.031], [8.863, 3.274, 5.518], [6.727, 7.056, 5.668], [1.797, 2.548, 8.504], [10.367, 5.538, 14.145], [4.522, 4.57, 12.486], [3.022, 6.288, 11.137], [3.029, 1.208, 6.59], [9.269, 8.017, 12.64], [7.816, 2.137, 13.37], [0.18, 4.129, 11.132], [3.716, 5.982, 12.62], [7.755, 9.486, 5.393], [6.931, 1.698, 5.169], [4.844, 3.996, 11.003], [1.688, 10.201, 10.726], [6.109, 5.636, 7.801], [7.339, 0.576, 7.529], [10.436, 2.652, 10.476], [2.779, 5.827, 8.406], [5.842, 5.8, 6.214], [6.678, 1.872, 8.296], [9.803, 2.257, 7.973], [6.895, 0.259, 5.97], [4.608, 9.294, 9.661], [2.473, 5.747, 13.711], [1.227, 4.655, 13.884], [10.271, 7.116, 8.185], [10.006, 3.238, 6.655], [0.936, 8.836, 11.257], [5.195, 2.433, 11.163], [5.298, 10.439, 5.972], [7.417, 3.636, 12.935], [6.268, 1.232, 10.982], [10.113, 4.796, 7.101], [2.876, 5.554, 6.806], [8.895, 7.682, 8.844], [7.208, 1.846, 9.799], [9.377, 4.967, 11.496], [8.693, 9.922, 16.093], [9.804, 8.927, 11.427], [0.317, 10.314, 14.002], [8.03, 8.326, 7.639], [3.515, 3.991, 10.086], [1.516, 6.285, 6.221], [9.486, 1.993, 13.239], [10.488, 0.795, 12.755], [4.183, 9.732, 8.138], [7.067, 1.05, 12.365], [0.881, 2.665, 6.006], [4.234, 6.1, 6.083], [9.176, 8.74, 9.976], [5.281, 7.758, 9.549], [3.203, 9.628, 10.495], [2.574, 5.299, 9.913], [3.01, 3.944, 6.613], [10.464, 6.344, 6.762], [6.355, 4.455, 5.398], [4.367, 0.51, 7.176], [0.66, 3.441, 18.961], [0.885, 0.376, 9.463], [6.204, 6.35, 9.284], [2.219, 2.569, 6.924], [7.271, 3.165, 5.813], [0.432, 1.928, 9.122], [5.655, 10.308, 10.431], [9.401, 7.14, 5.756], [5.075, 1.674, 8.078], [5.654, 2.53, 18.907], [9.628, 9.863, 24.602], [9.882, 9.585, 18.837], [1.447, 9.568, 20.826], [6.128, 8.399, 23.208], [9.956, 3.137, 20.629], [2.628, 0.622, 23.022], [2.629, 3.147, 23.21], [7.879, 0.656, 24.977], [2.641, 5.678, 20.883], [3.814, 4.418, 20.052], [7.278, 1.875, 14.861], [7.877, 7.281, 23.498], [4.376, 5.907, 24.969], [7.375, 7.183, 20.971], [9.404, 0.67, 17.534], [2.629, 9.864, 24.603], [4.379, 8.715, 25.029], [9.626, 0.616, 23.019], [8.716, 8.077, 19.637], [7.973, 2.311, 21.37], [0.59, 5.228, 17.096], [10.314, 7.2, 20.331], [0.818, 1.751, 21.428], [10.223, 0.046, 20.897], [4.378, 0.657, 24.973], [2.628, 8.397, 23.211], [8.396, 9.733, 20.989], [6.129, 5.873, 23.016], [5.632, 7.898, 20.262], [4.378, 2.032, 23.502], [9.628, 3.142, 23.213], [6.128, 4.616, 24.598], [7.875, 3.466, 25.028], [4.377, 7.283, 23.5], [3.753, 2.581, 19.231], [7.877, 8.715, 25.025], [0.962, 2.99, 16.977], [4.2, 1.888, 21.278], [0.88, 3.464, 25.028], [2.973, 3.328, 17.532], [6.129, 9.865, 24.602], [9.63, 8.394, 23.21], [0.876, 5.905, 24.978], [10.577, 5.571, 19.121], [0.862, 4.774, 21.014], [9.632, 5.866, 23.017], [3.145, 0.129, 21.051], [2.622, 5.871, 23.019], [4.379, 3.466, 25.028], [9.036, 6.801, 17.973], [9.502, 8.908, 14.673], [0.878, 7.277, 23.503], [2.113, 6.377, 19.095], [9.632, 6.172, 16.119], [7.419, 1.054, 17.898], [0.879, 8.713, 25.03], [7.878, 5.908, 24.969], [3.578, 7.602, 16.333], [2.628, 4.615, 24.601], [7.877, 2.029, 23.503], [5.092, 6.855, 18.712], [1.472, 3.623, 15.078], [0.879, 2.029, 23.502], [6.128, 3.149, 23.208], [4.176, 7.022, 21.388], [0.866, 0.983, 17.036], [9.493, 1.412, 19.571], [6.131, 0.623, 23.021], [9.628, 4.614, 24.602], [0.876, 0.654, 24.974], [5.558, 4.737, 16.765], [1.108, 3.904, 12.448], [6.479, 4.569, 20.742], [8.903, 4.566, 19.715], [8.224, 7.346, 14.94], [0.306, 7.886, 15.654], [6.85, 0.717, 20.059], [6.274, 8.292, 16.53], [1.846, 9.034, 18.034], [2.986, 0.742, 19.18], [4.858, 9.712, 20.669], [1.477, 0.794, 11.963], [4.58, 7.2, 13.127], [9.381, 2.675, 16.938], [6.86, 9.0, 18.99], [9.492, 10.48, 11.752], [2.646, 8.648, 14.076], [8.21, 5.64, 13.197], [8.22, 4.848, 15.512], [7.144, 3.153, 16.69], [3.669, 5.642, 17.335]]}, "run_times": ["melt and quench of 2 cells with the learned potential PET-MAD, 64 runs (164 atoms): 2,146 to 8,077 s each on 4 vCPUs (AMD EPYC, Intel Xeon).", "r²SCAN relaxation, 128 runs (164 atoms): 296 to 2,464 s each on 16 vCPUs (AMD EPYC, Intel Xeon).", "HSE06 single point, 4 runs (164 atoms): 992 to 1,272 s each on 16 vCPUs (Intel Xeon)."]}